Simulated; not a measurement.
{"formula": "Zr4Co3Ga16", "space_group": "P4/mmm", "property": "relaxed structure and formation energy", "method": {"name": "r²SCAN", "program": "dft", "known_error": "On alloys and other crystals with few anions or none in our tests, it missed measured formation enthalpies by 0.05 eV per atom and volumes by 1.5% on average. Its competing phases and elements may have used any of our builds. Put on one zero, their energies agreed within 0.13 meV per atom in nine of ten, but about one magnetic run in fifty ended in another state."}, "notes": ["A learned potential took the relaxation's first steps, and DFT finished it. No distortion of lower symmetry was looked for, except any that an order of spins or orbitals brings, so the crystal may be unstable against one.", "The hull is built from a list of measured and predicted phases of these elements, in the same method. Most of those were relaxed by a learned potential and then loosely by DFT, which in a few left the potential's cell as it was.", "In our tests the cohesive energies of 22 transition metals missed by 0.4 eV per atom on average, and a compound carries its elements' errors in proportion.", "The states at the Fermi level are averaged over about 0.1 eV.", "A label such as Co1 counts that element's sites, in the structure's order.", "The formation energy is relative to ω-Zr (lower in r²SCAN than its usual form), ferromagnetic fcc Co (lower in r²SCAN than its usual form) and α-Ga.", "Our list of phases has no other structure of this formula, so none was compared.", "r²SCAN puts the magnetic metals Cr, Fe and Co too low in energy beside many of their compounds, so one that has been made can seem unstable, most of all where that element is among its competing phases. In our tests, the formation energies of CoSb, Co₂P, Zr₂Co, HfCo₂, FeGe, FeSi and Cr₃Si lay about 0.1 to 0.2 eV per atom above measured ones, but those of Pt's alloys with Cr or Fe (CrPt₃, FePt, FePt₃ and Fe₃Pt) lay about as far below."], "structure": {"cell": {"a": 5.843, "c": 10.703}, "sites": [["Zr", "4i", 0, 0.5, 0.194], ["Co", "1a", 0, 0, 0], ["Co", "2e", 0, 0.5, 0.5], ["Ga", "2g", 0, 0, 0.2187], ["Ga", "2h", 0.5, 0.5, 0.1981], ["Ga", "4j", 0.2797, 0.2797, 0], ["Ga", "8r", 0.2527, 0.2527, 0.3811]], "relaxed_in": "r²SCAN", "before_relaxation": {"source": "a calculated one from the Alexandria database", "space_group": "P4/mmm", "cell": {"a": 5.909, "c": 10.78}, "sites": [["Zr", "4i", 0, 0.5, 0.1938], ["Co", "1a", 0, 0, 0], ["Co", "2e", 0, 0.5, 0.5], ["Ga", "2g", 0, 0, 0.2183], ["Ga", "2h", 0.5, 0.5, 0.1982], ["Ga", "4j", 0.2793, 0.2793, 0], ["Ga", "8r", 0.2532, 0.2532, 0.3804]]}}, "values": {"formation_energy_eV_per_atom": -0.412, "energy_above_hull_meV_per_atom": 36, "cohesive_energy_eV_per_atom": 3.99, "band_gap_eV": 0.0, "states_at_fermi_level_per_eV_per_atom": 0.34, "unenhanced_sommerfeld_coefficient_mJ_per_K2_per_mol_of_atoms": 0.81, "density_g_per_cm3": 7.53, "volume_Å3_per_atom": 15.89, "magnetic_order": "none", "dimensions_of_bonding": 3, "is_polar": false, "nearest_neighbours_Å": {"Co–Ga": 2.31, "Ga–Ga": 2.54, "Zr–Ga": 2.88}, "neighbours": {"Zr": "12 Ga at 2.88 to 2.94 Å and 1 Co at 3.27 Å", "Co1": "6 Ga (4 at 2.31 and 2 at 2.34 Å) [octahedron]", "Co2": "8 Ga at 2.43 Å and 2 Zr at 3.27 Å", "Ga1 and Ga3": "1 Co at 2.31 to 2.34 Å, 4 Ga at 2.57 to 2.79 Å and 4 Zr at 2.93 to 2.94 Å", "Ga2": "8 Ga (4 at 2.79 and 4 at 2.83 Å) and 4 Zr at 2.92 Å [cuboctahedron]", "Ga4": "2 Co at 2.43 Å, 7 Ga at 2.54 to 2.95 Å and 2 Zr at 2.88 Å"}, "lowest_mixture_of_other_formulas": [{"formula": "ZrCoGa5", "space_group": "P4/mmm", "share_of_atoms": 0.812, "formation_energy_eV_per_atom": -0.412, "structure_is_from": "the Materials Project"}, {"formula": "ZrGa2", "space_group": "Imma", "share_of_atoms": 0.13, "formation_energy_eV_per_atom": -0.642, "structure_is_from": "our own calculations"}, {"formula": "ZrCoGa2", "space_group": "I4mm", "share_of_atoms": 0.058, "formation_energy_eV_per_atom": -0.514, "structure_is_from": "the Materials Project"}], "energy_above_that_mixture_meV_per_atom": 36}, "notes_on_the_results": {"notes": ["The ZrGa₂ in the mixture lies 26 meV per atom below a measured form, which is in space group Cmmm (COD 1522709).", "The relaxed crystal is itself among the listed phases, one from Alexandria.", "No lower state came from starting with parallel or opposed spins."]}, "run_times": {"relaxation_and_ground_state": ["The learned potential PET-OMat, first guess at the structure, which DFT may not use (23 atoms): 9 s on 4 vCPUs (Intel Xeon).", "r²SCAN single point, 12 runs: from 10 s (23 atoms, 100 k-points, light settings) to 3.8 min (46 atoms, 50 k-points, spin-polarised, light settings) on 4 vCPUs, summing to 15 min.", "r²SCAN relaxation (23 atoms, 100 k-points, 5 steps): 15 s on 16 vCPUs (Intel Xeon).", "r²SCAN relaxation (23 atoms, 294 k-points, 4 steps): 65 s on 4 vCPUs (Intel Xeon 6975P-C).", "r²SCAN single point with band energies (23 atoms, 128 k-points, bands at 72 k-points): 1.7 min on 4 vCPUs (Intel Xeon Platinum 8488C).", "Together these used 77 vCPU-minutes."]}}